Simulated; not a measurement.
{"formula": "MgZnTe2", "space_group": "Pmn2_1", "property": "Raman spectrum", "method": {"name": "harmonic modes at Γ, from force constants by displacements in r²SCAN+rVV10, and Born charges and Raman tensors by perturbation theory in r²SCAN, with Placzek's formula for a powder's areas at 532 nm and 300 K, off resonance", "program": "The DFT code, with our own scripts for the modes, their symmetries and their areas", "known_error": "In our tests on 40 insulators, half of 110 measured Raman lines were met within 1.4%, and nine in ten within 7%; the line of largest area was the one that is measured strongest in 8 of 10 crystals (whose spectra we took from memory), and no efficiency was set against a measured one."}, "notes": ["Strongest means of largest area. Widths aren't calculated, and a narrow line may stand taller.", "Only a few kinds of bond are examined in naming a mode's motion, so it may also stretch others.", "Stability away from Γ wasn't calculated.", "The values leave out spin–orbit coupling.", "The remaining notes are on the crystal's structure and ground state.", "The gap in r²SCAN+rVV10 is typically 20 to 30% too narrow, by our tests.", "With spin–orbit coupling a gap in r²SCAN+rVV10 is usually too narrow, so it needn't be nearer the real one than the gap without."], "caution": "Some of these results are doubtful; see the notes after them.", "structure": {"cell": {"a": 4.396, "b": 7.728, "c": 7.226}, "sites": [["Mg", "2a", 0, 0.086, 0], ["Zn", "2a", 0, 0.4233, 0.4981], ["Te", "2a", 0, 0.0997, 0.617], ["Te", "2a", 0, 0.4262, 0.1305]], "relaxed_in": "r²SCAN+rVV10", "starting_structure": "a calculated one from the Alexandria database"}, "values": {"lines_allowed_by_symmetry": 21, "strongest_line_cm-1": 62, "strongest_line_percent_of_area": 28, "strongest_line_efficiency_1e-9_per_cm_per_sr": 46, "total_efficiency_1e-9_per_cm_per_sr": 170, "lines": [{"frequency_cm-1": 39, "symmetry": "A2", "area_percent_of_strongest": null, "kinetic_energy_and_motion": "Te 77%"}, {"frequency_cm-1": 39, "symmetry": "B1", "area_percent_of_strongest": null, "kinetic_energy_and_motion": "Te 74%, Zn 17%"}, {"frequency_cm-1": 40, "symmetry": "A1", "area_percent_of_strongest": null, "kinetic_energy_and_motion": "Te 73%, Zn 19%"}, {"frequency_cm-1": 53, "symmetry": "A2", "area_percent_of_strongest": 52, "kinetic_energy_and_motion": "Te 63%, Zn 31%"}, {"frequency_cm-1": 62, "symmetry": "A1", "area_percent_of_strongest": 100, "kinetic_energy_and_motion": "Te 71%, Zn 20%"}, {"frequency_cm-1": 74, "symmetry": "B2", "area_percent_of_strongest": 29, "kinetic_energy_and_motion": "Te 65%, Zn 25%"}, {"frequency_cm-1": 114, "symmetry": "A1", "area_percent_of_strongest": 26, "kinetic_energy_and_motion": "Te 87%"}, {"frequency_cm-1": 124, "symmetry": "B2", "area_percent_of_strongest": "<1", "kinetic_energy_and_motion": "Te 91%"}, {"frequency_cm-1": 133, "symmetry": "B2", "area_percent_of_strongest": 1, "kinetic_energy_and_motion": "Te 96%"}, {"frequency_cm-1": 160, "symmetry": "A2", "area_percent_of_strongest": "<1", "kinetic_energy_and_motion": "Zn 57%, Te 43%; stretches Zn–Te"}, {"frequency_cm-1": 166, "symmetry": "B2", "area_percent_of_strongest": 9, "kinetic_energy_and_motion": "Zn 77%, Te 23%; stretches Zn–Te"}, {"frequency_cm-1": 167, "symmetry": "B1", "area_percent_of_strongest": 19, "kinetic_energy_and_motion": "Zn 64%, Te 36%; stretches Zn–Te"}, {"frequency_cm-1": 170, "symmetry": "A1", "area_percent_of_strongest": 29, "kinetic_energy_and_motion": "Zn 66%, Te 34%; stretches Zn–Te"}, {"frequency_cm-1": 173, "symmetry": "B2", "area_percent_of_strongest": 5, "kinetic_energy_and_motion": "Zn 67%, Te 33%; stretches Zn–Te"}, {"frequency_cm-1": 174, "symmetry": "A1", "area_percent_of_strongest": 14, "kinetic_energy_and_motion": "Zn 64%, Te 36%; stretches Zn–Te"}, {"frequency_cm-1": 246, "symmetry": "A1", "area_percent_of_strongest": 41, "kinetic_energy_and_motion": "Mg 84%, Te 16%; stretches Mg–Te"}, {"frequency_cm-1": 249, "symmetry": "A2", "area_percent_of_strongest": "<1", "kinetic_energy_and_motion": "Mg 83%, Te 16%; stretches Mg–Te"}, {"frequency_cm-1": 252, "symmetry": "B1", "area_percent_of_strongest": 8, "kinetic_energy_and_motion": "Mg 84%, Te 16%; stretches Mg–Te"}, {"frequency_cm-1": 253, "symmetry": "B2", "area_percent_of_strongest": 6, "kinetic_energy_and_motion": "Mg 86%; stretches Mg–Te"}, {"frequency_cm-1": 266, "symmetry": "A1", "area_percent_of_strongest": 15, "kinetic_energy_and_motion": "Mg 91%; stretches Mg–Te"}, {"frequency_cm-1": 274, "symmetry": "B2", "area_percent_of_strongest": 3, "kinetic_energy_and_motion": "Mg 95%; stretches Mg–Te"}], "optical_modes_by_where_symmetry_allows_them": {"Raman": "4A2", "Raman and infrared": "7A1 + 3B1 + 7B2"}, "mean_electronic_permittivity": 6.21}, "ground_state": {"method": "r²SCAN+rVV10", "program": "dft", "energy_above_hull_meV_per_atom": 21, "magnetic_order": "none"}, "notes_on_the_results": {"notes": ["Its lines under 50 cm⁻¹ aren't counted among the strongest, in the shares or in the efficiencies. They lie close to the laser's own line, and their areas go nearly as the inverse square of an unsure frequency. As calculated, and in percent of the strongest line above 50 cm⁻¹, those areas are 19 at 39, 4 at 39 and 14 at 40 cm⁻¹.", "In the vibration at 62 cm⁻¹, with the largest move of an atom taken as 0.1 Å, the first-order changes of length include 0.00 to +0.02 Å for Mg–Te (2.76 to 2.79 Å long, and changing most at 2.79).", "For the three strongest lines above 50 cm⁻¹, the sites with at least 15% of the kinetic energy are: Te1 (43%), Te2 (29%) and Zn (20%) in the A1 line at 62 cm⁻¹; Te2 (36%), Zn (31%) and Te1 (27%) in the A2 line at 53 cm⁻¹; Mg (84%) in the A1 line at 246 cm⁻¹. An element's sites are numbered in the structure's order.", "With a least direct gap of only 2.29 eV in r²SCAN+rVV10, the Raman strengths are rough, and in our test a gap of 1.2 eV gave ZnO the wrong strongest line. They grow fast as a gap narrows, so any error in the gap shows in them, and a laser of 2.33 eV that is near the real gap, or above it, gives other strengths, by resonance.", "Polar modes are given at their transverse frequencies, with only the Raman area that is scattered within about 15 cm⁻¹ of those. Their longitudinal and oblique waves scatter at other frequencies, up to 294 cm⁻¹, and are left out of the lines, the total and the shares.", "The remaining notes are on the crystal's structure and ground state.", "Another structure of this formula, one from Alexandria in space group I-42d, lies 5 meV per atom below the crystal."]}, "run_times": {"this_property": ["r²SCAN+rVV10 finite-difference Γ-point phonons with their ground state (8 atoms, 60 k-points): 44 s on 16 vCPUs (AMD EPYC).", "r²SCAN DFPT permittivity and Born charges with their ground state (8 atoms, 60 k-points, 200-point k-mesh for the density and further k-points of its own for the field's response): 43 s on 16 vCPUs (AMD EPYC).", "r²SCAN DFPT Raman tensors and χ⁽²⁾ with their ground state (8 atoms, 72 k-points, 420-point k-mesh for the density and further k-points of its own for the field's response): 15 min on 16 vCPUs (Intel Xeon).", "Together these used 4.3 vCPU-hours."]}}